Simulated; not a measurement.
{"formula": "C11H23FeN2SSi2", "space_group": "P-1", "property": "magnetic ground state among collinear orders", "method": {"name": "r²SCAN+rVV10", "program": "dft", "known_error": "On insulators without a U in our tests, it told rightly whether a magnet has a net moment or is an antiferromagnet in 124 of 135, missed measured ordered moments by 0.4 μB on average, and gave an order to 9 of 22 that really have none. Its competing phases and elements may have used any of our builds. Put on one zero, their energies agreed within 0.13 meV per atom in nine of ten, but about one magnetic run in fifty ended in another state."}, "notes": ["The moments are spins alone, and a site's is that within a sphere whose radius is about 0.4 of its atom's shortest bond.", "A label such as N1 counts that element's sites, in the structure's order.", "Without a U, the gap in r²SCAN+rVV10 of a compound with moments on an open d shell can be several times too narrow."], "caution": "Some of these results are doubtful; see the notes after them.", "structure": {"cell": {"a": 8.963, "b": 9.086, "c": 11.235, "alpha": 106.25, "beta": 95.13, "gamma": 115.11}, "sites": [["N", "2i", 0.2128, 0.1801, 0.2813], ["N", "2i", 0.2503, 0.3706, 0.0816], ["H", "2i", 0.0469, 0.5095, 0.4171], ["H", "2i", 0.0119, 0.6176, 0.747], ["H", "2i", 0.0803, 0.0012, 0.5818], ["H", "2i", 0.0638, 0.2998, 0.9247], ["H", "2i", 0.1122, 0.8155, 0.3083], ["H", "2i", 0.1538, 0.845, 0.5453], ["H", "2i", 0.1776, 0.9645, 0.7068], ["H", "2i", 0.2022, 0.5343, 0.3288], ["H", "2i", 0.1834, 0.4472, 0.6119], ["H", "2i", 0.1835, 0.7874, 0.1651], ["H", "2i", 0.2078, 0.5802, 0.8882], ["H", "2i", 0.2516, 0.2892, 0.6015], ["H", "2i", 0.3037, 0.804, 0.3054], ["H", "2i", 0.3752, 0.4772, 0.5674], ["H", "2i", 0.3837, 0.1303, 0.5448], ["H", "2i", 0.3948, 0.8997, 0.7504], ["H", "2i", 0.3878, 0.2538, 0.7893], ["H", "2i", 0.4473, 0.4609, 0.2365], ["H", "2i", 0.4129, 0.7187, 0.762], ["H", "2i", 0.4373, 0.8578, 0.514], ["H", "2i", 0.4619, 0.0747, 0.1176], ["H", "2i", 0.4905, 0.8085, 0.034], ["H", "2i", 0.4732, 0.6759, 0.474], ["Fe", "2i", 0.1188, 0.1307, 0.1061], ["Si", "2i", 0.1178, 0.2688, 0.3871], ["Si", "2i", 0.346, 0.0943, 0.3121], ["C", "2i", 0.0857, 0.4387, 0.3413], ["C", "2i", 0.0936, 0.9016, 0.6113], ["C", "2i", 0.1849, 0.4031, 0.9858], ["C", "2i", 0.2242, 0.8528, 0.2686], ["C", "2i", 0.2456, 0.38, 0.5575], ["C", "2i", 0.2663, 0.5588, 0.9658], ["C", "2i", 0.4006, 0.4931, 0.1602], ["C", "2i", 0.4225, 0.6854, 0.047], ["C", "2i", 0.464, 0.1828, 0.4839], ["C", "2i", 0.4906, 0.6514, 0.1455], ["C", "2i", 0.4851, 0.8576, 0.7799], ["S", "2i", 0.152, 0.9419, 0.9539]], "relaxed_in": "r²SCAN+rVV10", "starting_structure": "a measured one from the Crystallography Open Database"}, "values": {"magnetic_order": "antiferromagnetic", "kind_of_order_is_decided_in_this_method": true, "net_moment_μB_per_formula_unit": 0.0, "site_moments_μB": {"N1": [0.14, -0.14], "N2": [0.04, -0.04], "Fe": [3.31, -3.31]}, "list_of_orders": [{"order": "spins opposed in all of the Fe–Fe pairs at 2.74 Å, all at 8.39 Å and none at 9.33 Å", "energy_meV_per_magnetic_atom": -442}, {"order": "the ground state's order (spins opposed in all of the Fe–Fe pairs at 2.74 Å, all at 8.39 Å and all at 9.33 Å)", "energy_meV_per_magnetic_atom": -442}, {"order": "spins opposed in all of the Fe–Fe pairs at 2.74 Å, none at 8.39 Å and none at 9.33 Å", "energy_meV_per_magnetic_atom": -442}, {"order": "spins opposed in none of the Fe–Fe pairs at 2.74 Å, all at 8.39 Å and none at 9.33 Å", "energy_meV_per_magnetic_atom": -0.3}, {"order": "parallel spins", "energy_meV_per_magnetic_atom": 0}]}, "ground_state": {"method": "r²SCAN+rVV10", "program": "dft", "energy_above_hull_meV_per_atom": 138}, "notes_on_the_results": {"notes": ["By their coarse meshes of k-points, the list's energies can be several meV off.", "Some of its opposed spins lie within one molecule or ion, so they may only be paired there, with no long-range order.", "Its volume ends 6% smaller than in the measured structure from which it began. The calculation leaves out thermal and zero-point expansion.", "Spins are opposed in all of the Fe–Fe pairs at 2.74 Å. The spins form alternating (101) layers, 2.5 to 3.1 Å apart.", "This is the lowest state found from 23 collinear starts. The list's distances and energies, per Fe, are from rougher runs with fewer k-points, on one structure close to the final one. With the two compared states relaxed and with the full k-points, this state lies 346 meV per Fe below parallel spins. The list leaves out further states, from 0.0 up."]}}